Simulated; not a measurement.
{"formula": "ZnTiO3", "space_group": "R3c", "property": "large polarons", "method": {"name": "r²SCAN, by Fröhlich's model and Feynman's solution of it, from the band masses, the Born charges and the vibrations at Γ", "program": "dft", "known_error": "In our tests on six simple semiconductors and halides, the electrons' coupling lay within 20% of the value that follows from measurements in five (listed by Devreese, arXiv:cond-mat/0004497) and was half of it in CuCl (whose measured phonon we took from memory), and holes, edges of d or f bands and compounds of Pb, Bi or Po weren't tested."}, "notes": ["Masses are in electron masses, at the polar phonons' energy from each band edge, and α is the Fröhlich coupling. The model leaves out short-range forces, which can trap a carrier whatever its α.", "Here k is in the reciprocal vectors of the cell that is given.", "The remaining notes are on the crystal's structure and ground state.", "A real form can lie above another if it is made at high pressure or temperature. DFT can also misrank two forms, as r²SCAN puts rutile above anatase, and hcp Co above bcc.", "In a wide-gap oxide of Ti, V, Nb, Ta, Mo or W, the gap in r²SCAN is typically 0 to 15% below the measured edge of absorption, by our tests."], "caution": "Some of these results are doubtful; see the notes after them.", "values": {"electron_frohlich_coupling": null, "electron_polaron_binding_meV": null, "electron_polaron_mass_m_e": null, "hole_frohlich_coupling": 3.28, "hole_polaron_binding_meV": 274, "hole_polaron_mass_m_e": 6.3, "mean_longitudinal_polar_phonon_meV": 80}, "structure": {"cell": {"a": 5.084, "c": 13.745}, "sites": [["Zn", "6a", 0, 0, 0], ["Ti", "6a", 0, 0, 0.2206], ["O", "18b", 0.0431, 0.3434, 0.2833]], "relaxed_in": "r²SCAN", "starting_structure": "a calculated one from the Materials Project"}, "ground_state": {"method": "r²SCAN", "program": "dft", "energy_above_hull_meV_per_atom": 35, "magnetic_order": "none"}, "notes_on_the_results": {"notes": ["ε∞ is 5.53 and ε₀ is 34.0, and 1/ε∞ − 1/ε₀, as a mean over directions, is 0.152. The longitudinal polar modes that screen most lie between 55 and 98 meV.", "Electrons, at a point near k = (0.25, 0.37, 1): the conductivity mass is 2.9, and α uses ⟨√m⟩² = 2.7. Summed over the polar modes, α is 3.33, and with a mean phonon of 80 meV the length √(ħ/2mω) is 4.2 Å. The polaron is bound by 279 meV, and its mass is 7.3. With the band's anisotropy, the coupling adds to the polaron's mass, to first order, as α = 4.14 would in a round band. By direction and band, the masses run from about 1.2 to 13 or more, so one mass stands for them only roughly. So heavy a carrier, with so short a length, may really be a small polaron, which this model doesn't describe. Many carriers would lie further from the edge than the band was followed, so the conductivity mass and the polaron's mass are rough. The band is no ellipsoid, and by a rough estimate its warping could change the polaron's mass by over a fifth. None of these numbers for the electrons counts as a value, since in r²SCAN another valley at a point near k = (0, 0.12, 0.18), or a flat stretch of the band, lies within 0.05 eV of their edge, and the model leaves that out.", "Holes, at Γ: the conductivity mass is 3.0, and α uses ⟨√m⟩² = 2.6, over 2 bands. Summed over the polar modes, α is 3.28, and with a mean phonon of 80 meV the length √(ħ/2mω) is 4.3 Å. The polaron is bound by 274 meV, and its mass is 6.3. The bands' mixing, which is left out, would make the polaron heavier. By direction and band, the masses run from about 1.3 to 4.4 or more, so one mass stands for them only roughly. So heavy a carrier, with so short a length, may really be a small polaron, which this model doesn't describe.", "Each band within 0.12 eV of an edge is calculated out to 0.4 Å⁻¹ from it, and interpolated smoothly between the calculated directions. The conductivity mass is from the carriers' mean squared speed in those bands, by Boltzmann's weights. Their kT is set to two fifths of the phonons' energy, so that a parabolic band's current would be carried at that energy.", "For the coupling and the range of masses, a band is taken as a parabola in each direction, which understates α and the polaron's mass where it flattens further out. Where it doesn't reach the phonons' energy, the parabola is fitted where it comes nearest to that, and is rough. In the coupling, a split-off band counts by its Boltzmann factor at 300 K, or is left out if it's over 0.04 eV away and flat in some direction. A polaron's mass is the conductivity mass times the factor that Feynman's whole solution gives for the ellipsoid that best fits its band.", "The remaining notes are on the crystal's structure and ground state.", "Another structure of this formula, one from the Materials Project in space group R-3, lies 26 meV per atom below the crystal."]}, "run_times": {"this_property": ["r²SCAN DFPT Γ-point phonons, permittivity and Born charges with their ground state (10 atoms, 108 k-points, 144-point k-mesh for the field's response in a reduced basis): 2.2 min on 16 vCPUs (Intel Xeon).", "r²SCAN single point with band energies, 4 runs (10 atoms, 108 k-points): from 4 s (bands at 11 k-points) to 34 s (bands at 196 k-points) on 4 vCPUs, summing to 60 s.", "Together these used 39 vCPU-minutes."]}}